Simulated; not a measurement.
{"formula": "Mn5Sn", "space_group": "Cmmm", "property": "magnetic moments under pressure", "method": {"name": "r²SCAN, from cells of slightly less and more volume with the shape and atoms relaxed, at 0 K", "program": "dft", "known_error": "In our tests of r²SCAN on three strongly magnetic metals, the net moment's fall with pressure was within 12% of the measured one in two of them, but three times too small in YFe₂, and in 29 crystals whose d ln m/d ln V was 1 or more, another meta-GGA found no magnetic order in half, and typically differed by a factor of two in the rest."}, "notes": ["r²SCAN can give V, Cr or Mn moments that are too large, or that the real metal lacks, and may then make it far too soft. In one test, on ten metals in which a third or more of the atoms were of those elements and had at least 1 μB, three bulk moduli were 24 to 43% below the measured ones, and the rest within 18%.", "The values leave out spin–orbit coupling.", "The remaining notes are on the crystal's structure and ground state.", "r²SCAN can give a metal moments that are too large, or that the real one lacks, and can choose the wrong order.", "r²SCAN's large moments on Mn made several metals' volumes over 5% too large in our tests."], "values": {"log_moment_slope_with_log_volume": 0.57, "hydrostatic_bulk_modulus_GPa": 76.9}, "structure": {"cell": {"a": 4.06, "b": 11.736, "c": 4.064}, "sites": [["Mn", "2a", 0, 0, 0], ["Mn", "4i", 0, 0.3273, 0], ["Mn", "4j", 0, 0.1759, 0.5], ["Sn", "2c", 0.5, 0, 0.5]], "relaxed_in": "r²SCAN", "starting_structure": "a calculated one from the Alexandria database"}, "ground_state": {"method": "r²SCAN", "program": "dft", "energy_above_hull_meV_per_atom": 0, "magnetic_order": "antiferromagnetic"}, "notes_on_the_results": {"notes": ["With 2% less and more volume (steps of 0.02 in ln V), and the shape and atoms relaxed, in the same magnetic order, the pressure changes by +1.60 and −1.47 GPa, which is a bulk modulus of 76.9 GPa. Each 1% of volume changes a by 0.32%, b by 0.36% and c by 0.32%.", "The integral of the spin density's size, which is 3.43 μB per atom, changes by −1.16% when squeezed and by +1.12% when stretched, so d ln m/d ln V is 0.57."]}, "run_times": {"this_property": ["r²SCAN relaxation in a fixed cell, 8 runs (12 atoms, 432 k-points, spin-polarised): from 16 s (1 step) to 30 s (3 steps) on 16 vCPUs (AMD EPYC), summing to 3.0 min."]}}